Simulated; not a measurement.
{"formula": "Mo3B2", "space_group": "P4/mbm", "property": "phonon-limited electrical resistivity", "method": {"name": "Harmonic phonons and their coupling to the electrons by linear response in r²SCAN, without spin–orbit coupling, and then the Boltzmann equation, whose result our own script scales to the converged plasma energy", "program": "dft", "known_error": "In our tests it gave 0.35 to 1.6 times the measured resistivities of 37 compounds, and typically 0.85 times."}, "notes": ["The mesh of phonons stands for a supercell 12 Å wide. The electrons' smearing of 0.4 eV, with which the phonons were calculated, can hide a weak charge-density wave. For the sums over the Fermi surface, the phonons and their coupling were interpolated onto a much denser mesh.", "The resistivity that is given without an axis is the inverse of the conductivity's mean over directions, the mean free path is a mean too, and the plasma energy a root mean square.", "In our tests on 20 superconductors, λ in r²SCAN was typically 1.5 times the value inferred from experiment."], "caution": "Some of these results are doubtful; see the notes after them.", "structure": {"cell": {"a": 6.01, "c": 3.145}, "sites": [["Mo", "2a", 0, 0, 0], ["Mo", "4h", 0.1729, 0.6729, 0.5], ["B", "4g", 0.3877, 0.8877, 0]], "relaxed_in": "r²SCAN", "starting_structure": "a calculated one from the Materials Project"}, "values": {"resistivity_300K_microohm_cm": 21, "resistivity_by_axis_300K_microohm_cm": {"a": 19, "c": 28}, "resistivity_rise_300K_percent_per_K": 0.41, "resistivity_77K_microohm_cm": 2.1, "resistivity_of_8nm_wire_along_best_of_three_axes_300K_microohm_cm": 29, "current_weighted_mean_free_path_300K_nm": 4.6, "drude_lifetime_300K_fs": 6.8, "electronic_thermal_conductivity_by_wiedemann_franz_300K_W_per_m_K": 34, "plasma_energy_eV": 5.8, "plasma_energy_by_axis_eV": {"a": 6.1, "c": 5.1}, "root_mean_square_fermi_speed_1e6_m_per_s": 0.57, "states_of_both_spins_at_fermi_level_per_eV_per_atom": 0.46, "electron_phonon_coupling_lambda": 0.67, "transport_electron_phonon_coupling": 0.67, "phonon_energy_below_which_half_of_the_transport_coupling_lies_meV": 24, "phonon_energy_below_which_half_of_the_resistivity_at_77K_lies_meV": 22}, "ground_state": {"method": "r²SCAN", "program": "dft", "energy_above_hull_meV_per_atom": 21, "magnetic_order": "none"}, "notes_on_the_results": {"notes": ["In μΩ cm, the resistivity is 1207 times the transport coupling, λ_tr, over the square of the plasma energy in eV, times 0.89 for how fully 300 K excites the phonons, and times 1.00 for the rest: the current favours the states that scatter least, and the bands change within kT of the Fermi level. The rise with temperature and the value at 77 K are by Ziman's formula, which at 77 K lay 10 to 80% above the full Boltzmann equation in our tests.", "The wire is a square one along a, the best of three directions at right angles, whose walls scatter every electron diffusely. Wires in other directions may differ: in our two tests on cubic metals, they gave up to 7% more in NiAl, and about twice as much in ReO₃.", "The mean free path isn't scaled to the converged plasma energy, and its convergence with the mesh for the Fermi surface wasn't checked. With an eighth of the points on the mesh for the Fermi surface, the resistivity comes out 3% lower, and changes by up to 3% along single directions, and the wire's differs by 4%. The full mesh's density of states is within 3% of the converged one. The phonons' own mesh wasn't refined. At q = (0, 0, 0.5), q = (0.5, 0, 0) and q = (0.5, 0.5, 0.5) in the reciprocal axes of the cell that is given, where a distortion would double the primitive cell, the phonons are merely interpolated, so an instability there could be missed."]}, "run_times": {"this_property": ["r²SCAN single point, 2 runs (10 atoms): 5 s (80 k-points) and 9 s (704 k-points) on 4 vCPUs (AMD EPYC).", "r²SCAN relaxation (10 atoms, 350 k-points, 3 steps): 9 s on 4 vCPUs (AMD EPYC).", "r²SCAN DFPT electron–phonon coupling with its ground state, Boltzmann resistivity and Eliashberg equations (10 atoms, 324 k-points, 12-point q-mesh, 6,144-point fine k- and q-mesh): 85 min on 60 vCPUs (Intel Xeon).", "Together these used 85 vCPU-hours."]}}